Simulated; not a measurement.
{"formula": "Ti3RhGa2", "space_group": "P4/mmm", "property": "relaxed structure and formation energy", "method": {"name": "r²SCAN", "program": "dft", "known_error": "On alloys and other crystals with few anions or none in our tests, it missed measured formation enthalpies by 0.05 eV per atom and volumes by 1.5% on average. Its competing phases and elements may have used any of our builds. Put on one zero, their energies agreed within 0.13 meV per atom in nine of ten, but about one magnetic run in fifty ended in another state."}, "notes": ["A learned potential took the relaxation's first steps, and DFT finished it. No distortion of lower symmetry was looked for, except any that an order of spins or orbitals brings, so the crystal may be unstable against one.", "The hull is built from a list of measured and predicted phases of these elements, in the same method. Most of those were relaxed by a learned potential and then loosely by DFT, which in a few left the potential's cell as it was.", "In our tests the cohesive energies of 22 transition metals missed by 0.4 eV per atom on average, and a compound carries its elements' errors in proportion.", "The states at the Fermi level are averaged over about 0.1 eV.", "A label such as Ti1 counts that element's sites, in the structure's order.", "The formation energy is relative to ω-Ti (lower in r²SCAN than its usual form), fcc Rh and α-Ga.", "Our list of phases has no other structure of this formula, so none was compared."], "caution": "Some of these results are doubtful; see the notes after them.", "structure": {"cell": {"a": 2.848, "c": 11.352}, "sites": [["Ti", "1a", 0, 0, 0], ["Ti", "2g", 0, 0, 0.3453], ["Rh", "1d", 0.5, 0.5, 0.5], ["Ga", "2h", 0.5, 0.5, 0.1714]], "relaxed_in": "r²SCAN", "before_relaxation": {"source": "a calculated one from the Alexandria database", "space_group": "P4/mmm", "cell": {"a": 2.879, "c": 11.282}, "sites": [["Ti", "1a", 0, 0, 0], ["Ti", "2g", 0, 0, 0.3443], ["Rh", "1d", 0.5, 0.5, 0.5], ["Ga", "2h", 0.5, 0.5, 0.1713]]}}, "values": {"formation_energy_eV_per_atom": -0.587, "energy_above_hull_meV_per_atom": 69, "cohesive_energy_eV_per_atom": 4.78, "band_gap_eV": 0.0, "states_at_fermi_level_per_eV_per_atom": 0.67, "unenhanced_sommerfeld_coefficient_mJ_per_K2_per_mol_of_atoms": 1.59, "density_g_per_cm3": 6.96, "volume_Å3_per_atom": 15.35, "magnetic_order": "antiferromagnetic", "kind_of_order_is_decided_in_this_method": false, "net_moment_μB_per_formula_unit": 0.0, "dimensions_of_bonding": 3, "is_polar": false, "nearest_neighbours_Å": {"Ti–Rh": 2.67, "Ti–Ga": 2.8}, "neighbours": {"Ti1": "8 Ga at 2.80 Å and 4 Ti at 2.85 Å [cuboctahedron]", "Ti2": "4 Rh at 2.67 Å, 4 Ga at 2.82 Å and 4 Ti at 2.85 Å [cuboctahedron]", "Rh": "8 Ti at 2.67 Å and 4 Rh at 2.85 Å [cuboctahedron]", "Ga": "8 Ti (4 at 2.80 and 4 at 2.82 Å) and 4 Ga at 2.85 Å [cuboctahedron]"}, "shortest_distances_of_other_pairs_Å": {"Rh–Ga": 3.73}, "lowest_mixture_of_other_formulas": [{"formula": "Ti5Ga3", "space_group": "I4/mcm", "share_of_atoms": 0.667, "formation_energy_eV_per_atom": -0.507, "structure_is_from": "the Materials Project"}, {"formula": "Rh2TiGa", "space_group": "I4/mmm", "share_of_atoms": 0.333, "formation_energy_eV_per_atom": -0.951, "structure_is_from": "OQMD"}], "energy_above_that_mixture_meV_per_atom": 69}, "notes_on_the_results": {"notes": ["The magnetic order is undecided, since the lowest states are too close to rank with confidence. DFT often gives a metal weak moments that the real one lacks, so this one's may not be real.", "In its magnetic order, a distortion strains the crystal by up to 0.2%, which is averaged out in the structure that is given."]}, "run_times": {"relaxation_and_ground_state": ["The learned potential PET-MAD, first guess at the structure, which DFT may not use (6 atoms): 12 s on 4 vCPUs (AMD EPYC).", "r²SCAN single point, 16 runs: from 7 s (6 atoms, 324 k-points, light settings) to 29 s (12 atoms, 216 k-points, spin-polarised, light settings) on 4 vCPUs (AMD EPYC), summing to 4.4 min.", "r²SCAN single point (12 atoms, 432 k-points, spin-polarised): 20 s on 16 vCPUs (AMD EPYC).", "r²SCAN relaxation, 3 runs (spin-polarised): from 11 s (6 atoms, 392 k-points, 5 steps) to 38 s (12 atoms, 432 k-points, 5 steps) on 16 vCPUs (AMD EPYC), summing to 62 s.", "r²SCAN single point, 3 runs (12 atoms, spin-polarised, light settings): from 73 s (196 k-points) to 1.7 min (200 k-points) on 4 vCPUs (AMD EPYC), summing to 4.5 min.", "r²SCAN single point with band energies (12 atoms, 432 k-points, bands at 199 k-points, spin-polarised): 37 s on 16 vCPUs (AMD EPYC).", "Together these used 68 vCPU-minutes."]}}